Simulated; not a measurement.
{"molecule": "TaEtCl4", "what": "How tetrachloro(ethyl)tantalum ionises, takes up an electron and breaks into ions, in the gas", "formula": "C2H5Cl4Ta", "ligands": {"Et": "ethyl"}, "about": "Each species is calculated as one molecule in vacuum, in its lowest form found. Molecules are chosen to fill series, and some have never been made.", "series": ["The ions of MEtCl4, in the gas", "The ions of TaCl4X, in the gas", "The ions of TaEtClₙ, in the gas", "Ions by the loss of Et from MEtCl4, in the gas", "Ions by the loss of X from TaCl4X, in the gas", "Ions by the loss of Et from TaEtClₙ, in the gas", "Ions by the loss of Cl from MEtCl4, in the gas", "Ions by the loss of Cl from TaCl4X, in the gas", "Ions by the loss of Cl from TaEtClₙ, in the gas"], "method": {"program": "PySCF 2.15.1, with density fitting. Our own code converges most of its orbitals, by direct minimisation, moves the atoms, and does some of its sums in a faster order.", "structures": "Relaxed in ωB97X-D3(BJ) and def2-TZVP (def2-SVP on C and H past 12 atoms), with core potentials beyond Kr, and with diffuse s and p functions for an anion. Differences of its forces gave the harmonic vibrations. Hirshfeld's charges and spins rest on spherical, spin-restricted Hartree–Fock atoms in their ground configurations, with fractional fillings.", "search": "A neutral's shapes, conformers and spins were searched with the learned potential OrbMol-v2, and then with DFT. Each ion was relaxed in its likely spins, first in def2-SVP, from the neutral's structure, from forms that the potential proposed and, with up to 8 atoms, from stretched and bent ones. It's the lowest form that any start reached, even if its bonds changed. Other isomers weren't searched for, and may lie lower.", "energies": "Differences of single points on those structures, with all electrons and scalar relativity (X2C), in x2c-TZVPPall with diffuse s, p and d functions (on H, x2c-TZVPall with a diffuse s). Each electronic state is the lowest found in ωB97X-D3(BJ), and the other methods start from it. Open shells are unrestricted, and so is a singlet where that was found to lower it. The main method is ωB97M-V, whose VV10 term is added after convergence, and B2GP-PLYP is a double hybrid. Each species has the spin that is lowest in ωB97M-V, unless all three other functionals put another lower. PBE0, and r²SCAN more so, tend to spread a hole or an extra electron too widely, which makes such ions too stable. An anion counts only if it holds its electron, in ωB97M-V and at its own structure, since the energy of one that doesn't depends on the basis.", "CCSD(T)": "On BHandHLYP's determinant of the same state, in x2c-QZVPPall with diffuse s to f functions (on H, x2c-TZVPPall with diffuse s and p). The empty orbitals are cut to the natural ones with fillings over about 10⁻⁴, and MP2 adds the rest. The valence is correlated, with the outer core of groups 1 to 12 and the filled d shell of groups 13 and 14. It isn't extrapolated to a complete basis.", "shared_terms": "Every method's value includes the same spin–orbit shift, from two-component X2C with Boettger's screening, in a split-valence basis, with 30% exact and 70% non-collinear Slater exchange, whose spin part is scaled where a transition metal's spin would otherwise change. In tests that scaling itself lowered a state by up to 0.14 eV (2% of an ionisation energy), and which states had it isn't recorded. The shift can also miss much of a degenerate level's lowering, which matters most in small radicals of heavy metals. Adiabatic values and thresholds are for 0 K, with the same unscaled zero-point energies. Vertical ones have none. An affinity is positive where the anion lies below the neutral.", "neutrals_whose_search_was_refined_in_PBE0-D3(BJ)_in_dft": ["TaEtCl4", "TaCl4", "C2H5", "TaEtCl3"]}, "checks_against_measurements": ["On 24 measured vertical ionisation energies of transition metals' compounds (d⁰ and d¹⁰ halides and oxides, metallocenes and two carbonyls), ωB97M-V is off by a mean of 0.22 eV (2.3%), which passes the limit of 5% that was set beforehand, as do its trends. It had no case like this one, so this counts as unchecked.", "On 23 measured adiabatic ionisation energies of transition metals' compounds (small oxides, carbonyls, Cp compounds and three monofluorides), ωB97M-V is off by a mean of 0.22 eV (2.9%), which passes the limit of 5% that was set beforehand, as do its trends. It had no case like this one, so this counts as unchecked.", "On 36 measured adiabatic electron affinities of transition metals' compounds (mostly oxides and carbonyls, with only two halides), ωB97M-V is off by a mean of 0.20 eV (9.8%), which passes the limit of 12% that was set beforehand, as do its trends. It had no case like this one, so this counts as unchecked.", "On 14 measured vertical detachment energies (two thirds of them of metal halides' closed-shell anions), ωB97M-V is off by a mean of 0.13 eV (2.7%), but that is too few to judge. It gave no value for 1 more. Its mean signed error is -2.0%, and its largest is 0.22 eV. Its differences between related molecules are 17% off, and 5 of the 5 that are clearly not zero have the right sign. The other methods' mean errors are PBE0-D3(BJ) 11.1% on 14, r²SCAN-D4 15.0% on 14, B2GP-PLYP-D3(BJ) 5.4% on 14, CCSD(T) 1.2% on 14.", "On 16 measured thresholds of dissociative ionisation (of halomethanes, three hydrides and three carbonyls), ωB97M-V is off by a mean of 0.25 eV (2.1%), which passes the limit of 3% that was set beforehand, as do its trends. It had no case like this one, so this counts as unchecked.", "Vertical affinities and the other thresholds have no check of their own."], "check_of_the_search": "120 of these molecules, of up to 25 atoms, were drawn at random and calculated again from other starts, with twice the search. Of 63 main-group ones, 59 kept their ionisation energies and adiabatic affinity within 0.05 eV (about 0.5% of an ionisation energy), and in 1 a value changed by over 0.2 eV or only one search found the ion. Of 57 with a transition metal, 54 kept their ionisation energies and adiabatic affinity within 0.05 eV (about 0.5% of an ionisation energy), and in none a value changed by over 0.2 eV or only one search found the ion.", "check_in_a_second_code": "Psi4 1.11 repeated ωB97M-V's single points for 56 small molecules drawn at random, from its own first guess and with no search for the electronic state. Of 99 adiabatic ionisation energies and affinities, 88 agree within 0.02 eV (about 0.2% of an ionisation energy, or 1% of an affinity), and 9 differ by over 0.1 eV. In 8 of those Psi4's total energies are the higher, as they would be if it stopped in a higher state. The median difference is 0.3 meV. ", "doubts": ["Some of these results are doubtful; see the notes after them."], "ionisation": {"vertical_ionisation_energy": {"eV": {"ωB97M-V": 10.31, "PBE0-D3(BJ)": 10.03, "r²SCAN-D4": 9.82, "B2GP-PLYP-D3(BJ)": 10.19, "CCSD(T)": 10.29}, "agreement": "They agree on its sign, and span 0.49 eV (5% of ωB97M-V's).", "of_which_eV": {"spin–orbit": 0.0}}, "adiabatic_ionisation_energy": {"eV": {"ωB97M-V": 8.72, "PBE0-D3(BJ)": 8.57, "r²SCAN-D4": 8.45, "B2GP-PLYP-D3(BJ)": 8.64, "CCSD(T)": 8.75}, "agreement": "They agree on its sign, and span 0.30 eV (3% of ωB97M-V's).", "of_which_eV": {"zero-point": -0.05, "spin–orbit": 0.01}}, "the_ion's_relaxation_from_the_neutral's_structure_in_ωB97M-V_eV": -1.55, "the_orbital_that_is_emptied_in_ωB97M-V": {"percent_on": {"C 2p": 46, "Cl 3p": 22, "Ta 5d": 16, "H 1s": 10}, "rms_radius_Å": 2.0, "without_that_electron_it_is_a": "doublet"}}, "attachment": {"vertical_electron_affinity": {"eV": {"ωB97M-V": 1.99, "PBE0-D3(BJ)": 1.83, "r²SCAN-D4": 1.69, "B2GP-PLYP-D3(BJ)": 1.76, "CCSD(T)": 1.86}, "agreement": "They agree on its sign, and span 0.30 eV (15% of ωB97M-V's).", "of_which_eV": {"spin–orbit": 0.11}}, "adiabatic_electron_affinity": {"eV": {"ωB97M-V": 2.28, "PBE0-D3(BJ)": 2.06, "r²SCAN-D4": 1.94, "B2GP-PLYP-D3(BJ)": 2.04, "CCSD(T)": 2.16}, "agreement": "They agree on its sign, and span 0.34 eV (15% of ωB97M-V's).", "of_which_eV": {"zero-point": 0.05, "spin–orbit": 0.06}}, "anion's_vertical_detachment_energy": {"eV": {"ωB97M-V": 2.56, "PBE0-D3(BJ)": 2.36, "r²SCAN-D4": 2.19, "B2GP-PLYP-D3(BJ)": 2.3, "CCSD(T)": 2.4}, "agreement": "They agree on its sign, and span 0.37 eV (14% of ωB97M-V's).", "of_which_eV": {"spin–orbit": 0.07}}, "the_ion's_relaxation_from_the_neutral's_structure_in_ωB97M-V_eV": -0.29, "the_extra_electron's_orbital_in_the_relaxed_anion_in_ωB97M-V": {"percent_on": {"Ta 5d": 72, "Cl 3p": 19, "beyond the free atoms' filled and partly filled shells": 6}, "rms_radius_Å": 1.7, "without_that_electron_it_is_a": "singlet"}}, "breaking": {"a_threshold_is": "The least energy that an electron has to bring, for two parts at rest in their lowest forms. An ion can appear later than that, since no barrier or rate of breaking is calculated, and attachment happens only at the molecule's resonances, which aren't calculated either. A negative threshold means that the step gives out energy. To break a bond into neutrals or an ion pair, an electron usually has to excite the molecule first, which can take several eV more than the energy given. Only the breaks that are listed were calculated, and another, such as one within a ligand or the loss of H2 or HX, may need less.", "breaks": [{"parts": [{"species": "TaCl4", "name": "tantalum tetrachloride", "spins": {"TaCl4": "doublet", "TaCl4⁺": "singlet", "TaCl4⁻": "triplet"}, "in_ωB97M-V_eV": {"adiabatic ionisation energy": 7.26, "adiabatic electron affinity": 1.92}}, {"species": "C2H5", "name": "ethyl radical", "spins": {"C2H5": "doublet", "C2H5⁺": "singlet", "C2H5⁻": "singlet"}, "in_ωB97M-V_eV": {"adiabatic ionisation energy": 7.99, "adiabatic electron affinity": -0.24}}], "thresholds": [{"bond dissociation energy at 0 K": "TaEtCl4 → TaCl4 + C2H5", "eV": {"ωB97M-V": 2.16, "PBE0-D3(BJ)": 2.18, "r²SCAN-D4": 2.11, "B2GP-PLYP-D3(BJ)": 2.32, "CCSD(T)": 2.26}, "agreement": "They agree on its sign, and span 0.21 eV (10% of ωB97M-V's).", "of_which_eV": {"zero-point": -0.17, "spin–orbit": -0.01}}, {"dissociative ionisation": "e⁻ + TaEtCl4 → TaCl4⁺ + C2H5 + 2 e⁻", "eV": {"ωB97M-V": 9.41, "PBE0-D3(BJ)": 9.31, "r²SCAN-D4": 9.14, "B2GP-PLYP-D3(BJ)": 9.34, "CCSD(T)": 9.39}, "agreement": "They agree on its sign, and span 0.27 eV (3% of ωB97M-V's).", "of_which_eV": {"zero-point": -0.15, "spin–orbit": 0.01}, "dissociation_energy_of_TaEtCl4⁺_into_these_in_ωB97M-V_eV": 0.69}, {"dissociative ionisation": "e⁻ + TaEtCl4 → TaCl4 + C2H5⁺ + 2 e⁻", "eV": {"ωB97M-V": 10.15, "PBE0-D3(BJ)": 10.34, "r²SCAN-D4": 10.4, "B2GP-PLYP-D3(BJ)": 10.41, "CCSD(T)": 10.35}, "agreement": "They agree on its sign, and span 0.26 eV (3% of ωB97M-V's).", "of_which_eV": {"zero-point": -0.14, "spin–orbit": -0.01}, "dissociation_energy_of_TaEtCl4⁺_into_these_in_ωB97M-V_eV": 1.43}, {"dissociative attachment": "e⁻ + TaEtCl4 → TaCl4⁻ + C2H5", "eV": {"ωB97M-V": 0.24, "PBE0-D3(BJ)": 0.38, "r²SCAN-D4": 0.41, "B2GP-PLYP-D3(BJ)": 0.58, "CCSD(T)": 0.43}, "agreement": "They agree on its sign, and span 0.34 eV (142% of ωB97M-V's).", "of_which_eV": {"zero-point": -0.21, "spin–orbit": -0.03}, "dissociation_energy_of_TaEtCl4⁻_into_these_in_ωB97M-V_eV": 2.51}, {"dissociative attachment": "e⁻ + TaEtCl4 → TaCl4 + C2H5⁻", "eV": {"ωB97M-V": 2.4, "PBE0-D3(BJ)": 2.56, "r²SCAN-D4": 2.55, "B2GP-PLYP-D3(BJ)": 2.66, "CCSD(T)": 2.48}, "agreement": "They agree on its sign, and span 0.26 eV (11% of ωB97M-V's).", "of_which_eV": {"zero-point": -0.21, "spin–orbit": -0.01}, "dissociation_energy_of_TaEtCl4⁻_into_these_in_ωB97M-V_eV": 4.68}, {"ion pair": "e⁻ + TaEtCl4 → TaCl4⁻ + C2H5⁺ + e⁻", "eV": {"ωB97M-V": 8.23, "PBE0-D3(BJ)": 8.55, "r²SCAN-D4": 8.7, "B2GP-PLYP-D3(BJ)": 8.66, "CCSD(T)": 8.52}, "agreement": "They agree on its sign, and span 0.47 eV (6% of ωB97M-V's).", "of_which_eV": {"zero-point": -0.17, "spin–orbit": -0.03}}]}, {"parts": [{"species": "TaEtCl3", "name": "trichloro(ethyl)tantalum", "spins": {"TaEtCl3": "doublet", "TaEtCl3⁺": "singlet", "TaEtCl3⁻": "triplet"}, "in_ωB97M-V_eV": {"adiabatic ionisation energy, to TaEtCl3⁺ (rearranged)": 6.74, "adiabatic electron affinity": 1.44}, "notes": ["TaEtCl3⁺ has 1 new Ta–H contact at a bonding distance (2.30 Å)."]}, {"species": "Cl", "name": "chlorine atom", "spins": {"Cl": "doublet", "Cl⁺": "triplet", "Cl⁻": "singlet"}, "in_ωB97M-V_eV": {"adiabatic ionisation energy": 12.99, "adiabatic electron affinity": 3.59}}], "thresholds": [{"bond dissociation energy at 0 K": "TaEtCl4 → TaEtCl3 + Cl", "eV": {"ωB97M-V": 3.78, "PBE0-D3(BJ)": 3.86, "r²SCAN-D4": 3.98, "B2GP-PLYP-D3(BJ)": 3.96, "CCSD(T)": 3.86}, "agreement": "They agree on its sign, and span 0.20 eV (5% of ωB97M-V's).", "of_which_eV": {"zero-point": -0.09, "spin–orbit": -0.07}}, {"dissociative ionisation": "e⁻ + TaEtCl4 → TaEtCl3⁺ (rearranged) + Cl + 2 e⁻", "eV": {"ωB97M-V": 10.52, "PBE0-D3(BJ)": 10.48, "r²SCAN-D4": 10.52, "B2GP-PLYP-D3(BJ)": 10.53, "CCSD(T)": 10.54}, "agreement": "They agree on its sign, and span 0.06 eV (1% of ωB97M-V's).", "of_which_eV": {"zero-point": -0.06, "spin–orbit": -0.05}, "dissociation_energy_of_TaEtCl4⁺_into_these_in_ωB97M-V_eV": 1.79}, {"dissociative ionisation": "e⁻ + TaEtCl4 → TaEtCl3 + Cl⁺ + 2 e⁻", "eV": {"ωB97M-V": 16.77, "PBE0-D3(BJ)": 16.83, "r²SCAN-D4": 17.01, "B2GP-PLYP-D3(BJ)": 16.85, "CCSD(T)": 16.76}, "agreement": "They agree on its sign, and span 0.25 eV (1% of ωB97M-V's).", "of_which_eV": {"zero-point": -0.09, "spin–orbit": -0.04}, "dissociation_energy_of_TaEtCl4⁺_into_these_in_ωB97M-V_eV": 8.04}, {"dissociative attachment": "e⁻ + TaEtCl4 → TaEtCl3⁻ + Cl", "eV": {"ωB97M-V": 2.34, "PBE0-D3(BJ)": 2.52, "r²SCAN-D4": 2.7, "B2GP-PLYP-D3(BJ)": 2.68, "CCSD(T)": 2.49}, "agreement": "They agree on its sign, and span 0.36 eV (15% of ωB97M-V's).", "of_which_eV": {"zero-point": -0.13, "spin–orbit": -0.08}, "dissociation_energy_of_TaEtCl4⁻_into_these_in_ωB97M-V_eV": 4.62}, {"dissociative attachment": "e⁻ + TaEtCl4 → TaEtCl3 + Cl⁻", "eV": {"ωB97M-V": 0.2, "PBE0-D3(BJ)": 0.34, "r²SCAN-D4": 0.41, "B2GP-PLYP-D3(BJ)": 0.45, "CCSD(T)": 0.34}, "agreement": "They agree on its sign, and span 0.25 eV (125% of ωB97M-V's).", "of_which_eV": {"zero-point": -0.09, "spin–orbit": -0.03}, "dissociation_energy_of_TaEtCl4⁻_into_these_in_ωB97M-V_eV": 2.47}, {"ion pair": "e⁻ + TaEtCl4 → TaEtCl3⁺ (rearranged) + Cl⁻ + e⁻", "eV": {"ωB97M-V": 6.93, "PBE0-D3(BJ)": 6.96, "r²SCAN-D4": 6.95, "B2GP-PLYP-D3(BJ)": 7.02, "CCSD(T)": 7.01}, "agreement": "They agree on its sign, and span 0.09 eV (1% of ωB97M-V's).", "of_which_eV": {"zero-point": -0.06, "spin–orbit": -0.01}}]}], "notes": ["In ωB97M-V the lowest dissociative ionisation here is e⁻ + TaEtCl4 → TaCl4⁺ + C2H5 + 2 e⁻, at 9.41 eV. It's the lowest in the other methods too.", "In ωB97M-V the lowest dissociative attachment here is e⁻ + TaEtCl4 → TaEtCl3 + Cl⁻, at 0.20 eV. It's the lowest in the other methods too."]}, "structures": [{"species": "TaEtCl4", "spin": "singlet", "in_ωB97X-D3(BJ)": {"parts": [{"part": "Ta", "count": 1, "Hirshfeld_charge_e": 0.62}, {"part": "Et", "count": 1, "distances_Å": {"Ta–C": 2.136}, "Hirshfeld_charge_e": -0.08}, {"part": "Cl", "count": 1, "distances_Å": {"Ta–Cl": 2.29}, "Hirshfeld_charge_e": -0.14}, {"part": "Cl", "count": 2, "distances_Å": {"Ta–Cl": 2.316}, "Hirshfeld_charge_e": -0.15}, {"part": "Cl", "count": 1, "distances_Å": {"Ta–Cl": 2.27}, "Hirshfeld_charge_e": -0.11}], "angles_degrees": {"C–Ta–Cl": [86, 116, 119], "Cl–Ta–Cl": [91, 93, 125, 171]}, "zero_point_energy_eV": 1.93, "atoms_Å": "Ta 0.000 0.000 0.000; C 1.651 -1.105 2.175; C 0.155 -0.818 1.967; H 1.818 -1.529 3.169; H 2.031 -1.823 1.445; H 2.251 -0.194 2.104; H -0.212 -0.101 2.702; H -0.433 -1.733 2.041; Cl 1.899 0.234 -1.259; Cl -0.231 -2.191 -0.715; Cl 0.382 2.053 1.002; Cl -2.086 0.578 -0.684"}}, {"species": "TaEtCl4⁺", "spin": "doublet", "⟨S²⟩_in_ωB97M-V": 0.75, "starts_relaxed": {"by the learned potential": 23, "by DFT": 2}, "in_ωB97X-D3(BJ)": {"parts": [{"part": "Ta", "count": 1, "Hirshfeld_charge_e": 0.7, "Hirshfeld_spin": 0.14}, {"part": "Et", "count": 1, "distances_Å": {"Ta–C": 2.71}, "Hirshfeld_charge_e": 0.21, "Hirshfeld_spin": 0.74}, {"part": "Cl", "count": 4, "distances_Å": {"Ta–Cl": 2.226}, "Hirshfeld_charge_e": 0.02, "Hirshfeld_spin": 0.03}], "angles_degrees": {"C–Ta–Cl": [80, 180], "Cl–Ta–Cl": [100, 117, 118]}, "zero_point_energy_eV": 1.881, "atoms_Å": "Ta 0.000 0.000 0.000; C 2.292 -0.796 2.599; C 0.894 -1.159 2.281; H 2.555 -1.324 3.531; H 3.003 -1.132 1.843; H 2.423 0.268 2.797; H 0.095 -0.713 2.871; H 0.692 -2.158 1.901; Cl 1.701 -1.190 -0.803; Cl -1.814 -1.138 0.602; Cl 0.487 1.815 1.194; Cl -0.725 0.950 -1.869"}}, {"species": "TaEtCl4⁻", "spin": "doublet", "⟨S²⟩_in_ωB97M-V": 0.75, "starts_relaxed": {"by the learned potential": 23, "by DFT": 3}, "in_ωB97X-D3(BJ)": {"parts": [{"part": "Ta", "count": 1, "Hirshfeld_charge_e": 0.43, "Hirshfeld_spin": 0.78}, {"part": "Et", "count": 1, "distances_Å": {"Ta–C": 2.147}, "Hirshfeld_charge_e": -0.24, "Hirshfeld_spin": 0.04}, {"part": "Cl", "count": 1, "distances_Å": {"Ta–Cl": 2.355}, "Hirshfeld_charge_e": -0.25, "Hirshfeld_spin": 0.0}, {"part": "Cl", "count": 2, "distances_Å": {"Ta–Cl": 2.419}, "Hirshfeld_charge_e": -0.33, "Hirshfeld_spin": 0.07}, {"part": "Cl", "count": 1, "distances_Å": {"Ta–Cl": 2.347}, "Hirshfeld_charge_e": -0.27, "Hirshfeld_spin": 0.04}], "angles_degrees": {"C–Ta–Cl": [89, 110, 119], "Cl–Ta–Cl": [90, 91, 132, 177]}, "zero_point_energy_eV": 1.884, "atoms_Å": "Ta 0.000 0.000 0.000; C 2.269 -0.847 1.614; C 0.751 -0.792 1.849; H 2.802 -1.241 2.487; H 2.516 -1.490 0.763; H 2.675 0.149 1.407; H 0.519 -0.141 2.697; H 0.358 -1.793 2.046; Cl 1.532 0.515 -1.713; Cl -0.202 -2.262 -0.832; Cl 0.253 2.223 0.918; Cl -2.337 0.186 0.115"}}], "notes_on_the_results": {"doubts": ["The singlet of TaCl4⁻ lies too close to its triplet to be sure of its spin.", "The singlet of TaEtCl3⁻ lies too close to its triplet to be sure of its spin."]}, "run_times": ["ωB97X-D3(BJ) relaxations of a neutral species, with its vibrations, and its single points in four functionals and with spin–orbit coupling, and its ions at that structure, its Hartree–Fock orbitals and its dipole in small fields, in PySCF, 3 runs (5 to 12 atoms): 790 to 2,246 s each on 8 vCPUs (AMD EPYC).", "CCSD(T) in a quadruple-zeta basis, in PySCF, 11 runs (11 to 12 atoms): 1,145 to 14,717 s each on 32 vCPUs (AMD EPYC, Intel Xeon).", "search over the ions' shapes, conformers and spins, with the learned potential OrbMol-v2, 4 runs (5 to 12 atoms): 27 to 58 s each on 4 vCPUs (AMD EPYC).", "ωB97X-D3(BJ) relaxations of a cation, with its vibrations, and its single points in four functionals and with spin–orbit coupling, in PySCF, 3 runs (5 to 12 atoms): 286 to 2,165 s each on 8 vCPUs (AMD EPYC).", "ωB97X-D3(BJ) relaxations of an anion, with its vibrations, and its single points in four functionals and with spin–orbit coupling, in PySCF, 3 runs (5 to 12 atoms): 1,325 to 4,039 s each on 8 vCPUs (AMD EPYC).", "CCSD(T) in a quadruple-zeta basis, in PySCF, with no result as it passed its time limit: 21,604 s on 32 vCPUs (AMD EPYC).", "CCSD(T) in a quadruple-zeta basis, in PySCF (12 atoms): 14,469 s on 60 vCPUs (Intel Xeon).", "CCSD(T) in a quadruple-zeta basis, in PySCF, 6 runs (5 atoms): 331 to 4,240 s each on 16 vCPUs (AMD EPYC, Intel Xeon).", "ωB97X-D3(BJ) relaxations of a neutral species, with its vibrations, and its single points in four functionals and with spin–orbit coupling, and its ions at that structure, its Hartree–Fock orbitals and its dipole in small fields, in PySCF, 2 runs (1 to 7 atoms): 20 to 108 s each on 4 vCPUs (AMD EPYC).", "CCSD(T) in a quadruple-zeta basis, in PySCF, 6 runs (1 to 7 atoms): 6 to 39 s each on 4 vCPUs (AMD EPYC).", "ωB97X-D3(BJ) relaxations of a cation, with its vibrations, and its single points in four functionals and with spin–orbit coupling, in PySCF, 2 runs (1 to 7 atoms): 14 to 83 s each on 4 vCPUs (AMD EPYC).", "ωB97X-D3(BJ) relaxations of an anion, with its vibrations, and its single points in four functionals and with spin–orbit coupling, in PySCF, 2 runs (1 to 7 atoms): 13 to 101 s each on 4 vCPUs (AMD EPYC, Intel Xeon)."]}